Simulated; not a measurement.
{"title": "Diffusion of In through hexagonal NbN, by N vacancies", "series": ["Guests in hexagonal NbN, on the N site", "In in conducting nitrides, on a non-metal's site"], "method": "Plane-wave PAW DFT in our DFT code, in a neutral periodic cell of the ideal crystal, of fixed size, at 0 K, with no zero-point energy or spin–orbit coupling. The learned potential PET-OMat-S 1.0 proposed starting structures, and gives none of the values. r²SCAN relaxed them with quicker settings: a 2×2×2 k-mesh, a smearing of 0.2 eV, coarser grids, larger cores for a host's late metals, and plane waves that fade out around 390 eV. r²SCAN's energies are single points at those structures, on a 6×6×6 mesh (interpolated from a coarser one) with that cutoff at 510 eV and a search for lower electronic and magnetic states, and are extrapolated from a smearing of 0.1 eV to none. PBEsol, RPBE and optB86b-vdW gave single points on the coarse mesh, with spin only where r²SCAN has moments and with those structures stretched to each one's own lattice, and take r²SCAN's correction for the mesh.", "search": "The potential found 6 forms and tried 32 paths between them. r²SCAN then made 6 relaxations, screened the saddles that could matter by single points, and made 5 climbing-image elastic bands, from bent starts. No saddle's vibrations were calculated. The search allows one vacancy, within 5.2 Å of the guest, and at most one host atom on a wrong site, so it leaves out clusters of vacancies. This is diffusion through the perfect lattice, while in a real film grain boundaries are often much faster.", "definitions": "The migration barrier is the highest saddle of the lowest path found on which the guest can travel without end, over the defect's lowest form. The pair has to travel as a whole, so the vacancy must also get round the guest, or leave it and come back. A binding energy is positive where the two attract. The activation energies are the highest saddle over the lone guest on its site, with and without the cost of making the vacancy, and hold at low temperature while few guests are paired. But where a vacancy costs less than the binding energy, most guests on these sites are paired in equilibrium, so the one with equilibrium vacancies counts from the pair, and equals the migration barrier. Clusters aren't allowed for. A guest that prefers another sort of site has to pay that difference too. A removed host atom goes to a reservoir at either of two limits. Each is where the host meets that pure element (body-centred cubic Nb; N₂ gas) or, if that comes first, where the other element's vacancies cost nothing. Each method has its own limits, which are named as in r²SCAN. These are outer bounds, which ignore antisites, the host's other compounds and any that the guest would form. A relaxation volume is by how much the defect would swell the crystal at a fixed shape (which the bulk modulus also assumes), and directions are on the conventional cell's three axes.", "known_errors": "Against measurements, the main method's activation energies with equilibrium vacancies, taken at a pure element's chemical potential or midway between the two and not at these records' narrower limits, were 51% off on average (2.25 eV, and at worst 101% too high, for Mo in MoSi₂) for 10 cases in TiC, ZrC, NbC, NiAl, MoSi₂, TiSi₂, CoSi₂ and TiN, and 9 were too high. That misses our mark for the values. The other functionals erred alike. The cell's size and the search's limits explain a part. The rest, which wasn't tested, is probably that real samples are off stoichiometry, and diffuse by clusters of defects or along boundaries. So diffusion in a real film may be many decades faster. The barrier wasn't checked apart from the other terms. In tests, a final mesh 1.6 times as dense moved 9 barriers by 0.01 eV on average (0.4% of their size, and 0.03 eV at most), and 21 vacancies' formation energies by 0.03 eV on average (1.4% of their size, and 0.13 eV at most). Cells of twice the size moved 14 barriers by 0.09 eV on average (3.0% of their size, and 0.39 eV at most), and 12 vacancies' formation energies by 0.07 eV on average (2.3% of their size, and 0.29 eV at most). VASP in our DFT code's place moved 7 barriers by 0.01 eV on average (0.3% of their size, and 0.02 eV at most), and 4 vacancies' formation energies by 0.01 eV on average (0.3% of their size, and 0.02 eV at most). The search can miss a lower path or form. Of 53 routes that a test searched again, twice as hard and with other potentials, 4 ended with a saddle or a resting form over 0.1 eV lower, and 2 with one that much higher, by up to 23% of the barrier. Binding energies are less sure in proportion. The denser mesh moved 7 of them by 0.03 eV on average (9% of their size, and 0.06 eV at most), and the larger cells moved 10 by 0.04 eV (10%, and 0.14 eV at most).", "host": {"name": "hexagonal NbN", "structure": "WC type", "space_group": "P-6m2 (187)", "r²SCAN lattice constants, Å": [2.953, 2.953, 2.876], "r²SCAN bulk modulus, GPa": 332, "supercell": "128 sites, at least 11.5 Å from their images", "formation energy, eV per atom": {"r²SCAN": -1.33, "PBEsol": -1.33, "RPBE": -0.95, "optB86b-vdW": -1.34}, "r²SCAN mean Bader charges, e": {"Nb": 1.59, "N": -1.59}, "r²SCAN chemical potentials, in eV from the pure elements'": {"Nb-rich": {"Nb": 0.0, "N": -2.66}, "N-rich": {"Nb": -2.66, "N": 0.0}}}, "values": {"migration barrier, eV": {"r²SCAN": 3.4, "PBEsol": 3.09, "RPBE": 2.99, "optB86b-vdW": 3.11}, "vacancy's formation energy, eV": {"against pure N": {"r²SCAN": 4.62, "PBEsol": 4.64, "RPBE": 3.73, "optB86b-vdW": 4.63}, "Nb-rich": {"r²SCAN": 1.96, "PBEsol": 1.97, "RPBE": 1.82, "optB86b-vdW": 1.96}, "N-rich": {"r²SCAN": 4.62, "PBEsol": 4.64, "RPBE": 3.73, "optB86b-vdW": 4.63}}, "activation energy with equilibrium vacancies, eV": {"Nb-rich": {"r²SCAN": 4.65, "PBEsol": 4.39, "RPBE": 4.15, "optB86b-vdW": 4.4}, "N-rich": {"r²SCAN": 7.3, "PBEsol": 7.05, "RPBE": 6.06, "optB86b-vdW": 7.07}}, "binding energy of the lowest pair, eV": {"r²SCAN": 0.71, "PBEsol": 0.67, "RPBE": 0.65, "optB86b-vdW": 0.67}, "activation energy at a fixed concentration of vacancies, eV": {"r²SCAN": 2.69, "PBEsol": 2.41, "RPBE": 2.33, "optB86b-vdW": 2.44}, "r²SCAN binding energy of a pair 5.11 Å apart, partly with the quicker settings, eV": 0.2, "the path's highest hop that moves the guest": {"in which": "the guest moves 2.69 Å", "its top over the lowest pair, eV": {"r²SCAN": 1.95, "PBEsol": 2.04, "RPBE": 1.86, "optB86b-vdW": 1.98}}, "directions": "That barrier is for travel within the (0 0 1) plane or any equivalent. A vacancy that goes further than 5.2 Å from the guest wasn't tried, and might open more directions at that barrier.", "migration barrier in all three dimensions (an upper bound), eV": {"r²SCAN": 4.47, "PBEsol": 4.47, "RPBE": 3.97, "optB86b-vdW": 4.38}, "agreement": "r²SCAN, PBEsol, RPBE and optB86b-vdW put the migration barrier from 2.99 to 3.40 eV, a spread of 12% of r²SCAN's value."}, "rates": {"about": "Each is log₁₀ of a rate in s⁻¹, as ν exp(−E/kT) with that functional's energy. ν is 11 THz, the frequency in a sine-shaped well of the limiting hop's r²SCAN height, length and mass. That leaves out the entropy and the number of equivalent hops, which can add two or more decades, and an error of 0.1 eV is 0.75 decades at 400 °C.", "one pair's passages over the highest saddle": {"100 °C": {"r²SCAN": -32.8, "PBEsol": -28.6, "RPBE": -27.3, "optB86b-vdW": -29.0}, "400 °C": {"r²SCAN": -12.4, "PBEsol": -10.1, "RPBE": -9.3, "optB86b-vdW": -10.2}, "800 °C": {"r²SCAN": -2.9, "PBEsol": -1.4, "RPBE": -1.0, "optB86b-vdW": -1.6}}}, "the lowest form, in r²SCAN": {"form": "The guest is on a site of N, 0.13 Å from its centre. Empty site: N (2.8 Å from the guest).", "guest's nearest atoms' distances, Å": {"Nb": [2.42, 2.42, 2.45, 2.45, 2.48, 2.48], "N": [2.93, 2.96, 2.96, 2.96, 3.03, 3.08, 3.12]}, "guest's Bader charge, e": -0.62, "guest's Bader volume, Å³": 16.3, "guest's moment, μB": 0.0, "relaxation volume, Å³": 19.8, "atoms around the guest (x y z from it, Å)": "Nb 1.53 0.96 -1.61; Nb 1.53 0.96 1.61; Nb -0.13 -1.89 -1.56; Nb -0.13 -1.89 1.56; Nb -1.73 0.90 -1.54; Nb -1.73 0.90 1.54; N 1.41 2.57 0.00; N 1.34 -2.63 0.00; N -0.13 -0.02 -2.96; N -0.13 -0.02 2.96; N -1.63 2.56 0.00; N -1.61 -2.62 0.00; N -3.12 0.01 0.00"}, "the highest saddle, in r²SCAN": {"on a hop in which": "an atom of N moves 3.06 Å", "that atom's nearest atoms' distances, Å": {"Nb": [2.08, 2.09, 2.23, 2.24], "In": [2.15]}, "guest's nearest atoms' distances, Å": {"N": [2.15], "Nb": [2.4, 2.4, 2.47, 2.47, 2.53, 2.53]}, "guest's Bader charge, e": -0.23, "guest's Bader volume, Å³": 14.5, "guest's moment, μB": 0.01, "relaxation volume, Å³": 21.7, "atoms around the guest (x y z from it, Å)": "N 1.59 -1.45 -0.01; Nb -1.61 0.81 1.59; Nb -1.61 0.80 -1.59; Nb 1.73 0.80 1.57; Nb 1.73 0.80 -1.57; Nb 0.08 -1.99 1.55; Nb 0.08 -1.99 -1.55; N -1.48 2.45 0.00; N 1.58 2.44 0.00; N 0.06 -0.15 2.96; N 0.06 -0.15 -2.97; N -2.97 -0.11 0.00; N -1.41 -2.72 0.00"}, "path": {"about": "Energies here are r²SCAN's with the quicker settings, over form A, which is the lowest with the final ones. These hops can be repeated without end, and each round advances the guest by 2.56 Å along [2 1 0] on average.", "forms": {"A": {"energy, eV": 0.0, "form": "The guest is on a site of N, 0.13 Å from its centre. Empty site: N (2.8 Å from the guest)."}}, "hops": [{"from": "A", "to": "A", "in which": "an atom of N moves 3.06 Å", "top, eV": 3.38}, {"from": "A", "to": "A", "in which": "an atom of N moves 2.94 Å", "top, eV": 3.29}, {"from": "A", "to": "A", "in which": "the guest moves 2.69 Å", "top, eV": 1.96}]}, "run_times": ["r²SCAN relaxation of the perfect supercell, in our DFT code (128 atoms): 78 s on 16 vCPUs (AMD EPYC).", "r²SCAN single points at the full cutoff, on the fine mesh with a search for lower electronic states, and on the coarse mesh, in our DFT code, 2 runs (127 to 128 atoms): 504 to 542 s each on 16 vCPUs (AMD EPYC).", "single points in PBEsol, RPBE, optB86b-vdW, in our DFT code, 2 runs (127 to 128 atoms): 111 to 119 s each on 8 vCPUs (AMD EPYC).", "relaxations of a reference crystal or molecule in each functional, in our DFT code, 8 runs (1 to 2 atoms): 7 to 19 s each on 8 vCPUs (AMD EPYC).", "a search for forms and paths with the learned potential PET-OMat-S 1.0, which only proposes structures (127 atoms): 423 s on 8 vCPUs (AMD EPYC).", "a stretch of the search for the lowest path, which is many r²SCAN relaxations and elastic bands, in our DFT code (127 atoms): 112 s on one H100.", "r²SCAN single points at the full cutoff, on the fine mesh with a search for lower electronic states, and on the coarse mesh, in our DFT code, 7 runs (127 to 128 atoms): 34 to 73 s each on one H100.", "single points in PBEsol, RPBE, optB86b-vdW, in our DFT code, 2 runs (127 to 128 atoms): 12 to 86 s each on one H100.", "a search for single sites' forms with the learned potential PET-OMat-S 1.0, which only proposes structures, 2 runs (127 to 128 atoms): 83 to 200 s each on 4 vCPUs (AMD EPYC, Intel Xeon).", "r²SCAN relaxations of one site, in our DFT code, 2 runs (127 to 128 atoms): 66 to 90 s each on 8 vCPUs (AMD EPYC, Intel Xeon 6975P-C)."]}